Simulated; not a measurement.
{"formula": "SrLa2Se4", "space_group": "Fd-3m", "property": "band gap under pressure", "method": {"name": "r²SCAN+rVV10, from cells of slightly less and more volume with the shape and atoms relaxed, at 0 K", "program": "dft", "known_error": "In our tests of r²SCAN on nine mostly stiff crystals without moments, the gap's dE/d ln V was on average 1.0 eV from the measured one and its dE/dP 7 meV per GPa, though a soft crystal's error per GPa can be many times that."}, "notes": ["The remaining notes are on the crystal's structure and ground state.", "The gap in r²SCAN+rVV10 is typically 20 to 30% too narrow, by our tests."], "caution": "The crystal's structure or ground state is in some doubt; see the notes after the results.", "structure": {"origin_choice": 2, "cell": {"a": 12.594}, "sites": [["Sr", "8a", 0.125, 0.125, 0.125], ["La", "16d", 0.5, 0.5, 0.5], ["Se", "32e", 0.2615, 0.2615, 0.2615]], "relaxed_in": "r²SCAN+rVV10", "starting_structure": "a guess, made by putting other elements into a known structure and scaling its cell"}, "values": {"gap_slope_with_pressure_meV_per_GPa": -26.6, "gap_slope_with_log_volume_eV": 1.2, "least_direct_gap_slope_with_log_volume_eV": 1.03, "hydrostatic_bulk_modulus_GPa": 45.0}, "ground_state": {"method": "r²SCAN+rVV10", "program": "dft", "energy_above_hull_meV_per_atom": 153, "band_gap_eV": 2.64, "magnetic_order": "none"}, "notes_on_the_results": {"notes": ["With 2% less and more volume (steps of 0.02 in ln V), and the shape and atoms relaxed, the pressure changes by +0.94 and −0.86 GPa, which is a bulk modulus of 45.0 GPa.", "The r²SCAN+rVV10 gap changes by −25 meV when squeezed and by +23 meV when stretched, so dE/d ln V is 1.20 eV and dE/dP is −26.6 meV per GPa.", "The least direct gap changes by −21 meV when squeezed and by +20 meV when stretched, so its dE/d ln V is 1.03 eV and its dE/dP is −22.8 meV per GPa.", "The remaining notes are on the crystal's structure and ground state.", "The crystal lies 153 meV per atom above another structure of this formula, one from the Materials Project in space group I-42d."]}, "run_times": {"this_property": ["r²SCAN+rVV10 relaxation in a fixed cell, 3 runs (14 atoms, 5×5×5 k-mesh): from 12 s (1 step) to 19 s (3 steps) on 16 vCPUs (Intel Xeon), summing to 45 s.", "r²SCAN+rVV10 single point with band energies, 3 runs (14 atoms, 3×3×3 k-mesh, bands at 9 k-points): 18 to 19 s each on 4 vCPUs (Intel Xeon), summing to 56 s.", "Together these used 16 vCPU-minutes."]}}